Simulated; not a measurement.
{"formula": "CdZnSe2", "space_group": "Pmn2_1", "property": "point defect", "of": {"defect": "Mn on Zn's site"}, "method": {"name": "HSE06 supercell at one k-point, with the atoms held where r²SCAN+rVV10 left them after a search in PBEsol, and corrected for its size", "program": "VASP 6.6.1, with our DFT code for the band gap and the permittivities, and pydefect 0.10.1 for the correction", "known_error": "Twelve levels of V to Ni in five semiconductors, none an oxide or halide, lay 0.2 eV too near the valence band on average and up to 0.75."}, "notes": ["Charges from +3 to −1 were calculated, in a supercell of 48 atoms whose images lie 9.9 Å apart. There, at one mean-value k-point, away from Γ, VASP relaxed 27 defect structures with PBEsol, and then, with r²SCAN+rVV10, the best at each charge that the defect held. A relaxation stops, often at its first step in the second functional, once it is predicted to gain under 4 meV more in the first or 8 meV in the second, and that gain is counted. One that runs out of steps may have up to 50 meV left. The size correction (after Kumagai and Oba) uses a static permittivity of 9.4 to 9.8 by axis.", "Where Mn has a partly filled d or f shell, its levels are less sure, since its structures and spins come from semilocal functionals, and a hybrid too can misplace such a shell.", "Only the nearest neighbours are listed, so longer bonds may be left out.", "The remaining notes are on the crystal's structure and ground state.", "The gap in r²SCAN+rVV10 is typically 20 to 30% too narrow, by our tests."], "structure": {"cell": {"a": 4.119, "b": 7.26, "c": 6.751}, "sites": [["Cd", "2a", 0, 0.0935, 0], ["Zn", "2a", 0, 0.4228, 0.4973], ["Se", "2a", 0, 0.1042, 0.6106], ["Se", "2a", 0, 0.4351, 0.1325]], "relaxed_in": "r²SCAN+rVV10", "starting_structure": "a calculated one from the Alexandria database"}, "values": {"host_band_gap_eV": 1.85, "stable_charges": [0], "transition_levels": []}, "ground_state": {"method": "r²SCAN+rVV10", "program": "our DFT code", "energy_above_hull_meV_per_atom": 17, "magnetic_order": "none"}, "notes_on_the_results": {"notes": ["VASP then ran HSE06 on three of the defect's structures and on the perfect cell, with the atoms held. Those are the states that were stable in r²SCAN or might become so, with any other spin that lay lowest in PBEsol but that neither of the two could hold, and the hybrid hasn't tested any other charge. The valence-band top is the perfect cell's highest level, moved by r²SCAN's step from its k-point to the true top, and the gap of 1.8 eV is HSE06's by our DFT code.", "The defect is neutral at every Fermi level, with no level found in the gap. No positive state was found to be stable in the gap (though the crossing (+1/0) lies only 0.22 eV inside the valence band). No negative state was found to be stable in the gap.", "Counting from the valence-band top, the study from r²SCAN+rVV10's energies, in the same gap, has no level in the gap.", "At a charge of 0, with five unpaired electrons and 98% of the atoms' spin on one Mn, it has 4 Se at 2.50 to 2.54 Å, where Zn had 4 Se at 2.44 to 2.48 Å.", "In HSE06 some of the charge is in a band at a charge of −1, so that state is left out.", "The remaining notes are on the crystal's structure and ground state.", "Another structure of this formula, one built by analogy in space group I-42d, lies 13 meV per atom below the crystal."]}, "run_times": {"this_property": ["Our DFT code, r²SCAN single point, 2 runs (8 atoms): 6 s (54 k-points) and 13 s (180 k-points) on 4 vCPUs (AMD EPYC).", "Our DFT code, r²SCAN single point with band energies, 3 runs (8 atoms): from 7 s (54 k-points, bands at 4 k-points) to 16 s (108 k-points, bands at 4 k-points) on 4 vCPUs (AMD EPYC), summing to 36 s.", "Our DFT code, HSE06 single point (8 atoms, 108 k-points): 83 s on 16 vCPUs (AMD EPYC).", "Our DFT code, r²SCAN DFPT Γ-point phonons, permittivity and Born charges with their ground state (8 atoms, 128 k-points, further k-points of its own for the field's response): 2.5 min on 16 vCPUs (AMD EPYC).", "pydefect, finite-size charge corrections, 31 runs: 2 to 3 s each on 4 vCPUs (AMD EPYC), summing to 64 s.", "Its runs, timed or not, include those on the perfect crystal, and the semilocal search for the defect's structures."]}}